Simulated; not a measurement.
{"formula": "Er(OH)3", "space_group": "P6_3/m", "property": "effective masses", "method": {"name": "r²SCAN without spin–orbit coupling or phonons, as the bare bands' conductivity masses, averaged over each edge's carriers at 300 K", "program": "Our DFT code and BoltzTraP2 26.3.1", "known_error": "We have no test with 4f electrons in the core, and in our tests against HSE06 with spin–orbit coupling, r²SCAN's mean masses were 8% off for the electrons of 12 semiconductors and 13% off for the holes of nine, which were mostly too light."}, "notes": ["A carrier's mass is the harmonic mean over directions.", "The distance to the next band is the least at one k-point, among the states within 0.1 eV of the edge.", "Real 4f levels, which are left out, can lie within the gap, and then take the place of a band edge.", "The remaining notes are on the crystal's structure and ground state.", "Er is calculated as trivalent, with its 4f electrons held in the core, so their moment and levels are left out. Its PAW file is pslibrary's, regenerated with an added f projector that was set by agreement with VASP.", "The gap in r²SCAN is usually too narrow, but the 4f levels that are left out, above all Pr's and Tb's, can really lie inside a wide gap, and make the real one narrower still."], "caution": "The crystal's structure or ground state is in some doubt; see the notes after the results.", "values": {"electron_mass_mₑ": 0.58, "electron_masses_by_direction_mₑ": {"in the ab plane": 0.6, "along c": 0.55}, "electron_density_of_states_mass_mₑ": 0.57, "effective_density_of_conduction_states_at_300_K_per_cm3": 1.1e+19, "conduction_bottom_at": "Γ", "distance_to_the_next_conduction_band_eV": 1.97, "hole_mass_mₑ": 1.2, "hole_masses_by_direction_mₑ": {"in the ab plane": 2.3, "along c": 0.65}, "hole_density_of_states_mass_mₑ": 1.4, "effective_density_of_valence_states_at_300_K_per_cm3": 4.1e+19, "valence_top_at": "Γ", "distance_to_the_next_valence_band_eV": 0.68}, "structure": {"cell": {"a": 6.216, "c": 3.474}, "sites": [["Er", "2c", "1/3", "2/3", 0.25], ["O", "6h", 0.3968, 0.0848, 0.25], ["H", "6h", 0.277, 0.1397, 0.25]], "relaxed_in": "r²SCAN", "starting_structure": "a measured one from the Crystallography Open Database"}, "ground_state": {"method": "r²SCAN", "program": "our DFT code", "energy_above_hull_meV_per_atom": 0, "magnetic_order_without_4f_moments": "none"}, "notes_on_the_results": {"notes": ["The remaining notes are on the crystal's structure and ground state.", "Learned potentials relaxed some other structures of this formula and put them higher, and DFT didn't calculate them, so one may still be lower."]}, "run_times": {"this_property": ["Our DFT code, r²SCAN single point with band energies, 3 runs (14 atoms, 112 k-points): from 7 s (bands at 56 k-points) to 10 s (bands at 95 k-points) on 4 vCPUs (AMD EPYC), summing to 25 s.", "Our DFT code, r²SCAN single point with band energies, 2 runs (14 atoms, 112 k-points, bands at 320 k-points): 7 s each on 16 vCPUs (AMD EPYC).", "BoltzTraP2, band interpolation and Boltzmann transport (14 atoms, 2 bands, 194 irreducible k-points): 4 s on 4 vCPUs (AMD EPYC).", "Together these used 5.7 vCPU-minutes."]}}